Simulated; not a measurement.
{"formula": "Pt3Sn", "space_group": "Pm-3m", "property": "electric field gradients and quadrupole couplings", "method": {"name": "r²SCAN", "program": "dft", "known_error": "In our tests on 74 crystals, 83 quadrupole couplings of various elements lay typically 10% from the measured ones, and within 25% four times in five, though small ones can be far off."}, "notes": ["The gradients are for atoms at rest. Vzz is the tensor's principal value of largest size.", "Spin–orbit coupling is left out, which can move the gradients at and beside Pt and Sn. In our tests it moved some heavy elements' by next to nothing, and Bi's in Bi₂Se₃ by over half."], "structure": {"cell": {"a": 4.025}, "sites": [["Pt", "3c", 0, 0.5, 0.5], ["Sn", "1a", 0, 0, 0]], "relaxed_in": "r²SCAN", "starting_structure": "a measured one from the Crystallography Open Database"}, "values": {"sites": {"Pt": {"Vzz_1e21_V_per_m2": null}, "Sn": {"Vzz_1e21_V_per_m2": 0.0}}}, "ground_state": {"method": "r²SCAN", "program": "dft", "energy_above_hull_meV_per_atom": 0, "magnetic_order": "none"}, "notes_on_the_results": {"notes": ["In 10²¹ V/m², Vzz comes out as −16.3 (asymmetry 0.00) at Pt. That isn't given as a value, since it's what is left of large parts that cancel, on which our codes have disagreed.", "The remaining notes are on the crystal's structure and ground state.", "Spin–orbit coupling takes the ground state's density of states at the Fermi level from 0.30 to 0.37 per eV per atom."]}, "run_times": {"this_property": ["r²SCAN single point with electric field gradients, 2 runs (4 atoms): 14 s (6,912 k-points) and 26 s (16,384 k-points) on 4 vCPUs (Intel Xeon)."]}}